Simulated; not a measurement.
{"formula": "Ca2PtZn4Ga3", "space_group": "P-4m2", "property": "optical response and colour of a metal", "method": {"name": "r²SCAN", "program": "dft", "known_error": "In our tests on 21 metals, its reflectance near 633 nm missed the measured one by 4 percentage points in the median, but by 19 to 28 in copper, TiN and AuAl₂, and in an earlier test by 38 in VN."}, "notes": ["The spectrum is that of independent particles, without local fields or spin–orbit coupling. The free electrons' damping isn't calculated, but taken as 0.1 eV. The transitions between bands are smeared by 0.1 eV, and their lifetimes, which would smooth peaks and dips, are left out.", "A reflectance is a flat surface's at normal incidence, and the colour is that of its mirror reflection in daylight. They and ε are means over polarisations. The film is free-standing and has that mean ε, and the sunlight is AM1.5G. The sphere is far smaller than the wavelength, and a value for a range is a mean over photon energy. The dip is the lowest clear local minimum from 390 to 750 nm, and its place is only rough.", "The lowest plasmon is taken as the first energy at which ε₁ rises through zero with an ε₂ under 2, or under 5 if that zero is sharp. The strongest peak of energy loss can lie far higher. Over 8 eV ε₁ often grazes zero, so the plasmon can be many eV wide, and another zero could have counted. Its energy hasn't been tested against measurement."], "structure": {"cell": {"a": 4.195, "c": 10.613}, "sites": [["Ca", "2g", 0, 0.5, 0.2464], ["Pt", "1a", 0, 0, 0], ["Zn", "1c", 0.5, 0.5, 0.5], ["Zn", "1d", 0, 0, 0.5], ["Zn", "2g", 0, 0.5, 0.8665], ["Ga", "1b", 0.5, 0.5, 0], ["Ga", "2g", 0, 0.5, 0.6356]], "relaxed_in": "r²SCAN", "starting_structure": "a calculated one from the Alexandria database"}, "values": {"unscreened_plasma_energy_of_free_electrons_eV": 5.29, "least_unscreened_plasma_energy_over_polarisations_eV": 3.88, "polarisation_of_plasmon_and_onset": "across c", "lowest_plasmon_eV": 12.96, "interband_onset_eV": null, "reflectance_percent": {"450 nm": 54, "550 nm": 65, "633 nm": 61, "650 nm": 62}, "permittivity_at_633_nm": {"ε1": -6.5, "ε2": 16}, "dip_in_reflectance": {"wavelength_nm": 630, "reflectance_percent": 61}, "interband_ε2": {"0.5 eV": 80, "0.75 eV": 58, "1 eV": 37, "1.25 eV": 25, "1.5 eV": 21, "2 eV": 16, "3 eV": 9.0, "5 eV": 6.0}, "plasmonic_quality_−ε1/ε2_at_633_nm": 0.42, "colour_CIELAB": {"L*": 83, "a*": -4, "b*": 7, "C*": 8}, "sunlight_absorbed_by_an_opaque_piece_percent": 32, "daylight_through_a_10_nm_film_percent": 26, "width_of_hyperbolic_range_eV": 0.0, "absorption_of_a_small_sphere_in_water_um2_per_um3": {"400 to 700 nm": 21, "700 to 1350 nm": 4.5}, "mean_interband_ε2_from_800_to_2500_nm": 41}, "ground_state": {"method": "r²SCAN", "program": "dft", "energy_above_hull_meV_per_atom": 70, "magnetic_order": "none"}, "notes_on_the_results": {"notes": ["The free electrons' plasma energy is 5.29 eV (5.9 across c and 3.9 along c). The plasmon is given for light polarised across c, where the crystal conducts best. With the transitions between bands, the lowest plasmon lies at 12.96 eV, where that polarisation's ε₁ rises through zero and ε₂, with the free electrons' part, is 0.60.", "For light polarised across c, the ε₂ of the transitions between bands is already over 1 at 0.3 eV, the lowest energy that is looked at, so no onset is given. A clear window, in which it stays under 1 just above the plasmon, is looked for only where the plasmon lies under 5 eV.", "At 633 nm, by axis, ε is −3.0 + 17i across c and −14 + 12i along c. Depending on the polarisation, it reflects 55% across c and 73% along c, a contrast of 18 points.", "The absorption of a small sphere of it in water has no strong, clear peak between 0.5 and 5 eV, but rises to 91 μm² per μm³ by 5 eV. The sphere's plasmon needs ε₁ near −3.5 and a small ε₂."]}, "run_times": {"this_property": ["r²SCAN single point with independent-particle optics (10 atoms, 324 k-points, 162-point k-mesh for the optics, 136 bands, k·p interpolation between the k-points): 1.9 min on 4 vCPUs (AMD EPYC)."]}}